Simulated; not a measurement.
{"formula": "Tm2ZnS4", "space_group": "Pnma", "property": "relaxed structure and ground state", "method": {"name": "AM05", "program": "VASP 6.6.1", "in_general": "The crystal is relaxed with density functional theory in VASP, a plane-wave PAW code, using AM05, a GGA functional, with spin. DFT starts from a learned potential's guess (PET-MAD or PET-OMat) where that lies near the starting structure, and from the starting structure too where the guess goes far. A few collinear magnetic orders are tried wherever a moment survives, and the relaxation keeps the starting symmetry unless such an order lowers it. All this is at 0 K, for perfectly ordered crystals, without zero-point energy, spin–orbit coupling, a Hubbard U or long-range dispersion forces. VASP gives the energies, forces and stresses, and our own optimiser moves the atoms and the cell, with the stress corrected for the finite cutoff.", "caveats": ["Tm's empty 4f level may really lie below the conduction band, and narrow the gap.", "Holding 4f in the core can leave false steps in formation energy against La and Lu, which keep it in the valence. We haven't measured them in AM05. A frozen 4f shell overstates the lanthanides' contraction. In our r²SCAN tests against measured cells, insulators' volumes were typically 2% too large with Pr or Nd and 1 to 2% too small with Dy to Tm, against 0.5% too large with Y, La or Lu.", "Our PAW files hold the 4f electrons of Tm in the core, as those of a trivalent ion, so its 4f moments and levels are left out unless a method treats that shell by name."]}, "notes": ["Tm is calculated as trivalent, with its 4f electrons held in the core, so their moment and levels are left out."], "values": {"volume_Å3_per_atom": 22.65, "density_g_per_cm3": 5.57, "band_gap_eV": 2.26, "least_direct_gap_eV": 2.26, "magnetic_order_without_4f_moments": "none"}, "structure": {"cell": {"a": 13.246, "b": 7.714, "c": 6.208}, "sites": [["Tm", "4a", 0, 0, 0], ["Tm", "4c", 0.2358, 0.25, 0.4973], ["Zn", "4c", 0.4089, 0.25, 0.9085], ["S", "4c", 0.0713, 0.25, 0.7451], ["S", "4c", 0.4099, 0.25, 0.2749], ["S", "8d", 0.1684, 0.5118, 0.2428]], "relaxed_in": "AM05", "starting_structure": "a measured one from the Crystallography Open Database", "before_relaxation": {"space_group": "Pnma", "cell": {"a": 13.308, "b": 7.769, "c": 6.285}, "sites": [["Tm", "4a", 0, 0, 0], ["Tm", "4c", 0.2335, 0.25, 0.4944], ["Zn", "4c", 0.4074, 0.25, 0.9141], ["S", "4c", 0.0703, 0.25, 0.745], ["S", "4c", 0.41, 0.25, 0.279], ["S", "8d", 0.1682, 0.5129, 0.2421]]}}, "measured": ["Measured at an unlisted temperature: a = 13.308 Å, b = 7.769 Å and c = 6.285 Å (Lemoine et al., Acta Crystallographica C, 1990; COD 9007748). The relaxed volume is 2.4% smaller. In the measured cell, the relaxed fractional coordinates put every atom within 0.04 Å of its measured place."], "notes_on_the_results": {"notes": ["Relaxed Tm₂ZnS₄: space group Pnma, 28 atoms in the primitive cell, 22.65 Å³ per atom, 5.57 g/cm³", "Neighbours: Tm1 has 6 S (2 at 2.66, 2 at 2.67 and 2 at 2.69 Å) [TmS₆ octahedron, angles 84 to 96°]. Tm2 has 6 S at 2.67 to 2.72 Å [TmS₆ octahedron, angles 84 to 96°]. Zn has 4 S (1 at 2.28, 2 at 2.34 and 1 at 2.35 Å) [ZnS₄ tetrahedron, angles 103 to 116°]. S1 has 1 Zn at 2.35 Å and 3 Tm at 2.67 Å. S2 has 1 Zn at 2.28 Å and 3 Tm (2 at 2.66 and 1 at 2.69 Å). S3 has 1 Zn at 2.34 Å and 3 Tm (1 at 2.69, 1 at 2.70 and 1 at 2.72 Å). The shortest Tm–Zn distance is 3.41 Å and Tm–Tm 3.86 Å.", "Elemental S couldn't be calculated in AM05, so there is no formation energy.", "Holding 4f in the core can leave false steps in formation energy against La and Lu, which keep it in the valence. We haven't measured them in AM05. A frozen 4f shell overstates the lanthanides' contraction. In our r²SCAN tests against measured cells, insulators' volumes were typically 2% too large with Pr or Nd and 1 to 2% too small with Dy to Tm, against 0.5% too large with Y, La or Lu. Tm's empty 4f level may really lie below the conduction band, and narrow the gap.", "Magnetism: no moments survive from a start with parallel spins. Tm's 4f moment is left out, since its 4f electrons are held in the core.", "Band gap (AM05): 2.26 eV, direct, at Γ."]}, "run_times": {"this_calculation": ["The learned potential PET-OMat, first guess at the structure, which DFT may not use (28 atoms): 7 s on 4 vCPUs (Intel Xeon).", "VASP, AM05 single point, 2 runs (28 atoms): 81 s (8 k-points, spin-polarised, light settings) and 1.7 min (36 k-points) on 32 vCPUs (AMD EPYC).", "The learned potential PET-OMat, finite-difference Hessian to precondition DFT's relaxation (28 atoms): 9 s on 4 vCPUs (Intel Xeon).", "VASP, AM05 relaxation (28 atoms, 8 k-points, 3 steps): 2.2 min on 32 vCPUs (AMD EPYC).", "VASP, AM05 single point with band energies (28 atoms, 18 k-points, bands at 40 k-points): 4.6 min on 32 vCPUs (Intel Xeon).", "Together these used 5.3 vCPU-hours."]}}